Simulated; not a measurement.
{"formula": "Mn2Pd5Cu", "space_group": "I4/mmm", "property": "magnetic ground state among collinear orders", "method": {"name": "r²SCAN", "program": "dft", "known_error": "On metals of V to Ni other than oxides and halides in our tests, it told rightly whether a magnet has a net moment or is an antiferromagnet in 82 of 96, made strong magnets' net moments 14% too large on average, and gave moments to 13 of 22 that have no magnetic order. Its competing phases and elements may have used any of our builds. Put on one zero, their energies agreed within 0.13 meV per atom in nine of ten, but about one magnetic run in fifty ended in another state."}, "notes": ["The moments are spins alone, and a site's is that within a sphere whose radius is about 0.4 of its atom's shortest bond.", "A label such as Pd1 counts that element's sites, in the structure's order.", "Moments that are too large can reverse the polarisation's sign, as they do in iron.", "In our tests r²SCAN made most magnetic metals' net moments too large, a few by over half. A weak moment can be several times too large, and even a large one may not be real."], "caution": "Some of these results are doubtful; see the notes after them.", "structure": {"cell": {"a": 5.54, "c": 7.522}, "sites": [["Mn", "4c", 0, 0.5, 0], ["Pd", "2a", 0, 0, 0], ["Pd", "8f", 0.25, 0.25, 0.25], ["Cu", "2b", 0, 0, 0.5]], "relaxed_in": "r²SCAN", "starting_structure": "a calculated one from the Alexandria database"}, "values": {"magnetic_order": "ferromagnetic", "kind_of_order_is_decided_in_this_method": true, "net_moment_μB_per_formula_unit": 9.24, "magnetisation_T": 0.93, "site_moments_μB": {"Mn": 4.14, "Pd1": 0.14, "Pd2": 0.19}, "spin_polarisation_at_fermi_level_percent": -31, "list_of_orders": [{"order": "parallel spins", "energy_meV_per_magnetic_atom": 0}, {"order": "spins opposed in none of the Mn–Mn pairs at 3.76 Å and 1/4 at 3.92 Å", "energy_meV_per_magnetic_atom": 6.5}, {"order": "spins opposed in all of the Mn–Mn pairs at 3.76 Å and half at 3.92 Å", "energy_meV_per_magnetic_atom": 37}, {"order": "spins opposed in none of the Mn–Mn pairs at 3.76 Å and half at 3.92 Å", "energy_meV_per_magnetic_atom": 46}]}, "ground_state": {"method": "r²SCAN", "program": "dft", "energy_above_hull_meV_per_atom": 21}, "notes_on_the_results": {"notes": ["By their coarse meshes of k-points, the list's energies can be several meV off.", "The polarisation is averaged over about 0.1 eV, and is negative since it favours the minority spin.", "This is the lowest state found from seven collinear starts. The list's distances and energies, per Mn, are from rougher runs with fewer k-points, on the structure relaxed from parallel spins. With the two compared states relaxed and with the full k-points, the best other state lies 8.3 meV per Mn higher. The best other state turns over less often than the simplest orders do, as with two layers up and two down, or unevenly, as with one spin in four. Against parallel spins, the lowest of the simplest lies at +33 meV per Mn with the full k-points. The list leaves out further states, from +60 up."]}}